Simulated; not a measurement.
{"material": "amorphous AlN on Si", "family": "amorphous insulators on silicon, germanium and other cubic channels", "design": {"channel": "Si", "host": "Al", "guest": null, "share": 0.2, "nitrogen": 1}, "what": "one periodic stack of amorphous AlN and Si(001), with two interfaces", "formula": "Al83N93OSi88", "method": "A stack is periodic, with two abrupt interfaces on Si(001), and has no native oxide, interlayer, hydrogen or fixed charge. The insulator has just enough extra anions to take the electrons of the faces' cut bonds. The insulator was melted and quenched between the faces by the learned potential PET-MAD, with every mass set to 25 u, under restraints that keep the channel whole, its back bonds free of anions, the anions apart and the film unpolarised. Then r²SCAN relaxed it for up to about eight steps at one k-point, with the channel's inner planes held, and lined up the two sides by the potentials at their atoms. The insulator's edges are medians over 6 cells of the glass alone, which PET-MAD quenched and r²SCAN relaxed. They are from PBE0 with 1/ε∞ of exact exchange, in one snapshot of PET-MAD's zero-point and 300 K vibrations. The channel's edges are HSE06's at r²SCAN's lattice, with the valence edge raised as spin–orbit coupling raises r²SCAN's. The code is our DFT code, but for the channel's lattice and spin–orbit shift and the glass's ε∞, which are VASP's.", "check_against_measurements": {"summary": "This method failed its check, against internal photoemission from one group on 12 channels and photoemission from seven groups on silicon. Between channels, a change in the insulator's conduction edge over the channel's valence edge was 0.68 eV off (root mean square), where 0.5 was allowed and predicting no change gives 0.70. A change of insulator was 0.69 eV off for electrons, against 0.64, and 0.87 for holes, against 0.92. Without silica, both were about twice as far off as predicting no change. Against internal photoemission, the conduction edges of insulators other than silica lay 0.5 eV too low on silicon, on average, and 0.5 eV too high on germanium. Barriers for holes were 0.7 eV too high on average, and Al₂O₃'s and HfO₂'s on silicon 0.9 to 2.3 eV too high. Nine of the alloy channels weren't compared, SiGe among them. The channel's gap, which the barrier for electrons subtracts, is unchecked, as are the density, the permittivity and the bonds.", "properties": {}}, "caveats": ["The potential feels no long-range field, and it sets where the ions near the interface end up, and so the interface's dipole. Melting eight pairs again in r²SCAN moved their mean barriers by up to 0.7 eV, and the standard errors leave that out.", "A stack has a gap if r²SCAN gives it over 0.3 eV at its one k-point. The others are averaged in, and the mean is unsound if they are the majority.", "By our own rule, a cell is partly crystallised if its cations' strongest Bragg peak is over half a perfect crystal's. Glassy ones have 0.15 to 0.4 of it, and some lie between.", "The hybrid's gaps of these glasses can miss those of real films by about 2 eV either way. Silica's is 9.9 eV against a measured 8.9 (Afanas'ev and Stesmans, 2000)."], "why_null": "On silicon, melts by this potential put the conduction edges of Al₂O₃, AlN and ZrO₂ 0.9 to 1.7 eV below those from internal photoemission, so such melts' barriers are left null where the cations are mostly Al or mostly Zr.", "against_photoemission": "In this design's mean, the insulator's conduction edge over the channel's valence edge is 1.86 eV below one group's measured value, and the barrier for holes is 0.30 eV below what follows from that group's gap of the insulator.", "this_stack": {"electron_barrier_ev": null, "hole_barrier_ev": null, "r2scan_gap_at_one_k_point_ev": 0.262}, "mean_of_all_stacks": {"electron_barrier_ev": null, "hole_barrier_ev": null, "percent_with_a_gap": 50.0}, "partly_crystallised": false, "strongest_bragg_peak_of_the_cations": 0.165, "mean_atom_of_the_channel_faces": {"bonds_to_insulator_anions": 1.875, "bonds_to_insulator_cations": 0.312, "bonds_along_the_face": 0.125, "share_with_under_four_bonds": 0.0}, "largest_force_left_ev_angstrom": 0.081, "quench_ps": 13.8, "structure_from_learned_potential": {"lattice_angstrom": [[10.88, 0.0, 0.0], [0.0, 10.88, 0.0], [0.0, 0.0, 32.982]], "sites_fractional": [["Si", 0.0233, 0.0325, 0.4201], ["Si", 0.2299, 0.2425, 0.411], ["Si", 0.0336, 0.5251, 0.4149], ["Si", 0.2297, 0.743, 0.4229], ["Si", 0.5215, 0.0132, 0.4069], ["Si", 0.7254, 0.243, 0.4024], ["Si", 0.5355, 0.541, 0.4146], ["Si", 0.6948, 0.7084, 0.4174], ["Si", 0.1303, 0.3864, 0.3694], ["Si", 0.3648, 0.1194, 0.3702], ["Si", 0.129, 0.8853, 0.376], ["Si", 0.3741, 0.6361, 0.3763], ["Si", 0.6152, 0.3908, 0.3675], ["Si", 0.8792, 0.1238, 0.3712], ["Si", 0.6265, 0.8632, 0.3701], ["Si", 0.8697, 0.6261, 0.3772], ["Si", 0.0033, 0.253, 0.3305], ["Si", 0.2472, 0.9952, 0.329], ["Si", 0.9975, 0.755, 0.3345], ["Si", 0.2586, 0.5083, 0.3306], ["Si", 0.4936, 0.2506, 0.3303], ["Si", 0.753, 0.996, 0.3306], ["Si", 0.4953, 0.7484, 0.3298], ["Si", 0.7551, 0.5053, 0.33], ["Si", 0.125, 0.125, 0.2886], ["Si", 0.375, 0.375, 0.2886], ["Si", 0.125, 0.625, 0.2886], ["Si", 0.375, 0.875, 0.2886], ["Si", 0.625, 0.125, 0.2886], ["Si", 0.875, 0.375, 0.2886], ["Si", 0.625, 0.625, 0.2886], ["Si", 0.875, 0.875, 0.2886], ["Si", 0.0, 0.0, 0.2474], ["Si", 0.25, 0.25, 0.2474], ["Si", 0.0, 0.5, 0.2474], ["Si", 0.25, 0.75, 0.2474], ["Si", 0.5, 0.0, 0.2474], ["Si", 0.75, 0.25, 0.2474], ["Si", 0.5, 0.5, 0.2474], ["Si", 0.75, 0.75, 0.2474], ["Si", 0.125, 0.375, 0.2062], ["Si", 0.375, 0.125, 0.2062], ["Si", 0.125, 0.875, 0.2062], ["Si", 0.375, 0.625, 0.2062], ["Si", 0.625, 0.375, 0.2062], ["Si", 0.875, 0.125, 0.2062], ["Si", 0.625, 0.875, 0.2062], ["Si", 0.875, 0.625, 0.2062], ["Si", 0.0, 0.25, 0.1649], ["Si", 0.25, 0.0, 0.1649], ["Si", 0.0, 0.75, 0.1649], ["Si", 0.25, 0.5, 0.1649], ["Si", 0.5, 0.25, 0.1649], ["Si", 0.75, 0.0, 0.1649], ["Si", 0.5, 0.75, 0.1649], ["Si", 0.75, 0.5, 0.1649], ["Si", 0.125, 0.125, 0.1237], ["Si", 0.375, 0.375, 0.1237], ["Si", 0.125, 0.625, 0.1237], ["Si", 0.375, 0.875, 0.1237], ["Si", 0.625, 0.125, 0.1237], ["Si", 0.875, 0.375, 0.1237], ["Si", 0.625, 0.625, 0.1237], ["Si", 0.875, 0.875, 0.1237], ["Si", 0.9965, 0.0024, 0.0839], ["Si", 0.2442, 0.2514, 0.0819], ["Si", 0.9953, 0.5107, 0.0804], ["Si", 0.2499, 0.7462, 0.0817], ["Si", 0.5047, 0.9967, 0.0807], ["Si", 0.7481, 0.2513, 0.0839], ["Si", 0.4891, 0.5107, 0.0832], ["Si", 0.7463, 0.7549, 0.0767], ["Si", 0.1158, 0.3783, 0.0408], ["Si", 0.3743, 0.1234, 0.0428], ["Si", 0.1197, 0.8753, 0.045], ["Si", 0.362, 0.6195, 0.036], ["Si", 0.6246, 0.3882, 0.0483], ["Si", 0.8761, 0.1296, 0.0431], ["Si", 0.6187, 0.8813, 0.0299], ["Si", 0.8769, 0.6358, 0.0333], ["Si", 0.9712, 0.2757, 0.9992], ["Si", 0.2536, 0.9853, 0.0041], ["Si", 0.9937, 0.7946, 0.9929], ["Si", 0.2525, 0.4618, 0.993], ["Si", 0.486, 0.2775, 0.0096], ["Si", 0.7958, 0.0002, 0.9931], ["Si", 0.4538, 0.7673, 0.9923], ["Si", 0.7575, 0.4781, 0.0007], ["Al", 0.5782, 0.3181, 0.7863], ["N", 0.8786, 0.2652, 0.5159], ["N", 0.5282, 0.4926, 0.6118], ["Al", 0.796, 0.9936, 0.8963], ["N", 0.2258, 0.8707, 0.6862], ["N", 0.9713, 0.0131, 0.8934], ["N", 0.524, 0.3226, 0.6663], ["N", 0.0622, 0.4781, 0.6684], ["N", 0.5598, 0.2332, 0.9628], ["N", 0.6871, 0.5146, 0.9573], ["N", 0.6342, 0.0897, 0.6656], ["Al", 0.0984, 0.8118, 0.8107], ["Al", 0.1702, 0.2962, 0.9226], ["Al", 0.1485, 0.3505, 0.6391], ["N", 0.323, 0.2222, 0.9071], ["N", 0.3971, 0.6684, 0.5467], ["N", 0.9995, 0.4512, 0.459], ["N", 0.331, 0.8613, 0.9835], ["Al", 0.9453, 0.3303, 0.9053], ["N", 0.1306, 0.819, 0.5372], ["Al", 0.5851, 0.906, 0.6582], ["Al", 0.6144, 0.8281, 0.7506], ["N", 0.3694, 0.3595, 0.9869], ["N", 0.1183, 0.6419, 0.438], ["N", 0.4044, 0.4012, 0.5288], ["Al", 0.9342, 0.3026, 0.4633], ["Al", 0.2156, 0.63, 0.8399], ["N", 0.7141, 0.99, 0.7604], ["N", 0.8819, 0.2405, 0.7145], ["Al", 0.0104, 0.7056, 0.561], ["Al", 0.382, 0.2341, 0.8532], ["Al", 0.0217, 0.1341, 0.617], ["N", 0.1729, 0.2563, 0.5326], ["N", 0.5335, 0.3196, 0.8429], ["Al", 0.3904, 0.9385, 0.4903], ["Al", 0.2524, 0.1894, 0.6994], ["Al", 0.4479, 0.3655, 0.5804], ["N", 0.7199, 0.7568, 0.467], ["Al", 0.776, 0.7107, 0.6848], ["Al", 0.3515, 0.9646, 0.7129], ["N", 0.9197, 0.69, 0.5107], ["Al", 0.7307, 0.2604, 0.9511], ["Al", 0.6385, 0.8711, 0.5067], ["N", 0.9175, 0.4797, 0.7503], ["Al", 0.3942, 0.4364, 0.6498], ["Al", 0.0124, 0.2503, 0.5504], ["Al", 0.7807, 0.191, 0.666], ["N", 0.4686, 0.7974, 0.6278], ["N", 0.0184, 0.2106, 0.7953], ["N", 0.9372, 0.5095, 0.9023], ["N", 0.2606, 0.0384, 0.5075], ["N", 0.3772, 0.561, 0.8329], ["Al", 0.2776, 0.9325, 0.8401], ["Al", 0.3254, 0.0485, 0.9186], ["Al", 0.6904, 0.2566, 0.8559], ["Al", 0.858, 0.8986, 0.75], ["N", 0.7992, 0.3706, 0.6509], ["Al", 0.3017, 0.7479, 0.6535], ["N", 0.536, 0.8177, 0.8518], ["N", 0.5182, 0.9682, 0.4572], ["Al", 0.8888, 0.3012, 0.7694], ["N", 0.2698, 0.7807, 0.8133], ["N", 0.0243, 0.7355, 0.7644], ["N", 0.3981, 0.0657, 0.832], ["N", 0.9765, 0.0836, 0.5606], ["N", 0.0678, 0.7482, 0.9462], ["Al", 0.5035, 0.5371, 0.5163], ["N", 0.0648, 0.7244, 0.8606], ["N", 0.2547, 0.0854, 0.7455], ["N", 0.0773, 0.2698, 0.874], ["Al", 0.733, 0.0971, 0.8011], ["Al", 0.5204, 0.1101, 0.5441], ["Al", 0.6421, 0.0926, 0.4678], ["N", 0.776, 0.2962, 0.4468], ["N", 0.0246, 0.2331, 0.9507], ["N", 0.488, 0.4909, 0.4598], ["Al", 0.4476, 0.3339, 0.4791], ["Al", 0.8879, 0.895, 0.6418], ["N", 0.73, 0.8198, 0.643], ["N", 0.0963, 0.1702, 0.438], ["Al", 0.429, 0.3207, 0.9372], ["N", 0.7696, 0.7592, 0.738], ["Al", 0.7644, 0.4949, 0.9078], ["N", 0.7505, 0.0791, 0.9478], ["Al", 0.9126, 0.4342, 0.615], ["N", 0.7748, 0.3165, 0.899], ["N", 0.2794, 0.8105, 0.4691], ["Al", 0.5024, 0.7896, 0.5701], ["N", 0.1782, 0.4646, 0.9455], ["Al", 0.0444, 0.5851, 0.4892], ["N", 0.518, 0.9157, 0.7125], ["Al", 0.7179, 0.3389, 0.4995], ["Al", 0.6439, 0.4385, 0.6528], ["Al", 0.7052, 0.7218, 0.8583], ["N", 0.927, 0.9304, 0.9762], ["N", 0.8212, 0.6442, 0.8234], ["N", 0.2807, 0.4213, 0.6028], ["N", 0.3727, 0.5946, 0.6774], ["N", 0.6389, 0.592, 0.6831], ["N", 0.4413, 0.1867, 0.5863], ["Al", 0.9685, 0.8278, 0.8946], ["N", 0.6379, 0.576, 0.8796], ["Al", 0.8517, 0.6416, 0.7705], ["N", 0.0196, 0.3073, 0.6025], ["Al", 0.9196, 0.4055, 0.6982], ["N", 0.6709, 0.7531, 0.5509], ["Al", 0.1457, 0.9122, 0.4915], ["Al", 0.751, 0.6398, 0.5132], ["N", 0.1183, 0.1641, 0.6673], ["N", 0.1634, 0.5643, 0.5326], ["Al", 0.0596, 0.9365, 0.571], ["Al", 0.4333, 0.7216, 0.8137], ["Al", 0.2663, 0.5935, 0.5842], ["Al", 0.3391, 0.4586, 0.7874], ["Al", 0.5586, 0.5803, 0.9312], ["Al", 0.2392, 0.4074, 0.5406], ["N", 0.2917, 0.3498, 0.689], ["N", 0.4904, 0.4374, 0.7553], ["N", 0.6947, 0.077, 0.8547], ["Al", 0.1229, 0.3319, 0.8232], ["N", 0.9571, 0.761, 0.6756], ["Al", 0.5966, 0.0666, 0.7227], ["Al", 0.2223, 0.0155, 0.6502], ["Al", 0.2599, 0.1208, 0.5604], ["N", 0.0915, 0.505, 0.8237], ["N", 0.9134, 0.598, 0.5997], ["N", 0.6733, 0.4928, 0.5174], ["N", 0.4989, 0.9381, 0.5371], ["N", 0.9332, 0.8405, 0.5899], ["Al", 0.227, 0.505, 0.7009], ["N", 0.4856, 0.7209, 0.9442], ["Al", 0.039, 0.1095, 0.8515], ["Al", 0.1005, 0.0699, 0.7728], ["Al", 0.5192, 0.6382, 0.644], ["N", 0.519, 0.7056, 0.7672], ["Al", 0.0722, 0.5565, 0.7695], ["Al", 0.2556, 0.7133, 0.518], ["N", 0.4954, 0.0009, 0.9144], ["Al", 0.0327, 0.6423, 0.6424], ["N", 0.3632, 0.0861, 0.6703], ["N", 0.2903, 0.891, 0.8944], ["N", 0.1816, 0.6883, 0.6189], ["Al", 0.2088, 0.1821, 0.4836], ["Al", 0.4561, 0.8313, 0.9042], ["N", 0.5069, 0.1883, 0.7518], ["Al", 0.5833, 0.0672, 0.9536], ["N", 0.0001, 0.9802, 0.7341], ["Al", 0.2132, 0.8467, 0.9417], ["Al", 0.8716, 0.8416, 0.4814], ["Al", 0.5041, 0.4841, 0.8612], ["N", 0.2914, 0.2972, 0.8086], ["Al", 0.5163, 0.5887, 0.7288], ["Al", 0.8588, 0.0952, 0.5236], ["N", 0.7588, 0.9909, 0.4975], ["Al", 0.4904, 0.1659, 0.6443], ["N", 0.742, 0.2668, 0.7982], ["N", 0.1878, 0.0218, 0.9563], ["Al", 0.3615, 0.1509, 0.7829], ["N", 0.0006, 0.9402, 0.4624], ["Al", 0.0695, 0.8232, 0.7148], ["Al", 0.7882, 0.747, 0.5928], ["Al", 0.5407, 0.9935, 0.8571], ["N", 0.5815, 0.2146, 0.5028], ["N", 0.3172, 0.2679, 0.4525], ["N", 0.8369, 0.3472, 0.9855], ["N", 0.8978, 0.0649, 0.6499], ["N", 0.1199, 0.9848, 0.8207], ["Al", 0.0652, 0.5808, 0.9309], ["O", 0.4576, 0.458, 0.9127], ["N", 0.7999, 0.8271, 0.8896], ["Al", 0.9594, 0.5897, 0.8503], ["N", 0.6292, 0.1256, 0.4133], ["Al", 0.9805, 0.1115, 0.6976], ["Al", 0.4581, 0.319, 0.717], ["N", 0.1747, 0.0324, 0.5987], ["N", 0.2253, 0.5287, 0.7532], ["Al", 0.0224, 0.057, 0.9456]]}, "structure_after_r2scan": {"lattice_angstrom": [[10.88, 0.0, 0.0], [0.0, 10.88, 0.0], [0.0, 0.0, 32.982]], "sites_fractional": [["Si", 0.0248, 0.0292, 0.4221], ["Si", 0.231, 0.2398, 0.4127], ["Si", 0.0356, 0.5196, 0.4155], ["Si", 0.2334, 0.7372, 0.4238], ["Si", 0.5245, 0.0065, 0.4086], ["Si", 0.7266, 0.2369, 0.4038], ["Si", 0.5408, 0.5362, 0.4159], ["Si", 0.6978, 0.7019, 0.4175], ["Si", 0.132, 0.3822, 0.3699], ["Si", 0.3651, 0.1161, 0.3717], ["Si", 0.1305, 0.8825, 0.3767], ["Si", 0.3777, 0.6314, 0.3764], ["Si", 0.6173, 0.3873, 0.3678], ["Si", 0.8824, 0.1172, 0.3715], ["Si", 0.6295, 0.8585, 0.3703], ["Si", 0.872, 0.623, 0.3775], ["Si", 0.0026, 0.2511, 0.3308], ["Si", 0.2473, 0.9949, 0.3295], ["Si", 0.9978, 0.7532, 0.3349], ["Si", 0.2584, 0.5067, 0.3312], ["Si", 0.4932, 0.2489, 0.3314], ["Si", 0.7525, 0.9944, 0.3312], ["Si", 0.4954, 0.7475, 0.3298], ["Si", 0.7549, 0.5042, 0.3301], ["Si", 0.125, 0.125, 0.2886], ["Si", 0.375, 0.375, 0.2886], ["Si", 0.125, 0.625, 0.2886], ["Si", 0.375, 0.875, 0.2886], ["Si", 0.625, 0.125, 0.2886], ["Si", 0.875, 0.375, 0.2886], ["Si", 0.625, 0.625, 0.2886], ["Si", 0.875, 0.875, 0.2886], ["Si", 0.0, 0.0, 0.2474], ["Si", 0.25, 0.25, 0.2474], ["Si", 0.0, 0.5, 0.2474], ["Si", 0.25, 0.75, 0.2474], ["Si", 0.5, 0.0, 0.2474], ["Si", 0.75, 0.25, 0.2474], ["Si", 0.5, 0.5, 0.2474], ["Si", 0.75, 0.75, 0.2474], ["Si", 0.125, 0.375, 0.2062], ["Si", 0.375, 0.125, 0.2062], ["Si", 0.125, 0.875, 0.2062], ["Si", 0.375, 0.625, 0.2062], ["Si", 0.625, 0.375, 0.2062], ["Si", 0.875, 0.125, 0.2062], ["Si", 0.625, 0.875, 0.2062], ["Si", 0.875, 0.625, 0.2062], ["Si", 0.0, 0.25, 0.1649], ["Si", 0.25, 0.0, 0.1649], ["Si", 0.0, 0.75, 0.1649], ["Si", 0.25, 0.5, 0.1649], ["Si", 0.5, 0.25, 0.1649], ["Si", 0.75, 0.0, 0.1649], ["Si", 0.5, 0.75, 0.1649], ["Si", 0.75, 0.5, 0.1649], ["Si", 0.125, 0.125, 0.1237], ["Si", 0.375, 0.375, 0.1237], ["Si", 0.125, 0.625, 0.1237], ["Si", 0.375, 0.875, 0.1237], ["Si", 0.625, 0.125, 0.1237], ["Si", 0.875, 0.375, 0.1237], ["Si", 0.625, 0.625, 0.1237], ["Si", 0.875, 0.875, 0.1237], ["Si", 0.9983, 0.0, 0.0842], ["Si", 0.2462, 0.2503, 0.0821], ["Si", 0.9978, 0.5084, 0.0807], ["Si", 0.2528, 0.7444, 0.0819], ["Si", 0.5069, 0.9951, 0.0809], ["Si", 0.7503, 0.2497, 0.0841], ["Si", 0.4907, 0.5081, 0.0832], ["Si", 0.7488, 0.7527, 0.0772], ["Si", 0.1188, 0.3768, 0.0408], ["Si", 0.3772, 0.1222, 0.0432], ["Si", 0.124, 0.8744, 0.0452], ["Si", 0.3658, 0.6181, 0.0356], ["Si", 0.6276, 0.3869, 0.0484], ["Si", 0.879, 0.1279, 0.0432], ["Si", 0.6233, 0.879, 0.0302], ["Si", 0.8807, 0.6337, 0.0338], ["Si", 0.975, 0.2723, 0.9999], ["Si", 0.2585, 0.9831, 0.0046], ["Si", 0.9987, 0.7922, 0.9937], ["Si", 0.2568, 0.4603, 0.9933], ["Si", 0.4899, 0.2749, 0.0102], ["Si", 0.7984, 0.9981, 0.9941], ["Si", 0.4597, 0.7653, 0.9929], ["Si", 0.7616, 0.4761, 0.0012], ["Al", 0.5833, 0.3121, 0.7867], ["N", 0.887, 0.2552, 0.5161], ["N", 0.5315, 0.4817, 0.6129], ["Al", 0.8009, 0.9884, 0.8964], ["N", 0.231, 0.8615, 0.6871], ["N", 0.9761, 0.0077, 0.8944], ["N", 0.5304, 0.3127, 0.6675], ["N", 0.0719, 0.4685, 0.6703], ["N", 0.5641, 0.2299, 0.9636], ["N", 0.693, 0.5129, 0.9576], ["N", 0.6394, 0.0798, 0.666], ["Al", 0.104, 0.8032, 0.8112], ["Al", 0.1747, 0.293, 0.9231], ["Al", 0.1507, 0.3428, 0.6385], ["N", 0.3279, 0.2176, 0.9077], ["N", 0.4021, 0.6583, 0.5477], ["N", 0.0045, 0.4433, 0.4597], ["N", 0.3373, 0.8601, 0.9845], ["Al", 0.9506, 0.3255, 0.9055], ["N", 0.1365, 0.8099, 0.5381], ["Al", 0.5905, 0.896, 0.6584], ["Al", 0.618, 0.8196, 0.7506], ["N", 0.3733, 0.3567, 0.9878], ["N", 0.1218, 0.6362, 0.4386], ["N", 0.4096, 0.3933, 0.5296], ["Al", 0.9435, 0.2918, 0.4628], ["Al", 0.2207, 0.6212, 0.8398], ["N", 0.7172, 0.9852, 0.7607], ["N", 0.8868, 0.2321, 0.7147], ["Al", 0.0149, 0.6968, 0.5608], ["Al", 0.3871, 0.2283, 0.8535], ["Al", 0.0262, 0.1237, 0.617], ["N", 0.179, 0.2471, 0.5346], ["N", 0.5386, 0.3135, 0.8436], ["Al", 0.3955, 0.9303, 0.4912], ["Al", 0.2579, 0.1804, 0.6995], ["Al", 0.45, 0.3557, 0.5809], ["N", 0.7238, 0.7479, 0.4677], ["Al", 0.7809, 0.7016, 0.6849], ["Al", 0.3565, 0.9561, 0.7131], ["N", 0.9241, 0.6821, 0.5111], ["Al", 0.7359, 0.2567, 0.952], ["Al", 0.6403, 0.8639, 0.5052], ["N", 0.923, 0.4714, 0.7503], ["Al", 0.3999, 0.4261, 0.6506], ["Al", 0.0178, 0.2406, 0.5508], ["Al", 0.7865, 0.1814, 0.6662], ["N", 0.4741, 0.7871, 0.6287], ["N", 0.0219, 0.2014, 0.7963], ["N", 0.9419, 0.5038, 0.9025], ["N", 0.2665, 0.0309, 0.5086], ["N", 0.3817, 0.5535, 0.8335], ["Al", 0.2822, 0.9256, 0.8407], ["Al", 0.3298, 0.0441, 0.9192], ["Al", 0.696, 0.2518, 0.8562], ["Al", 0.8582, 0.8973, 0.7481], ["N", 0.8043, 0.361, 0.6509], ["Al", 0.3086, 0.7377, 0.6546], ["N", 0.5407, 0.8122, 0.852], ["N", 0.5261, 0.9592, 0.459], ["Al", 0.894, 0.2944, 0.7693], ["N", 0.275, 0.7732, 0.8145], ["N", 0.0316, 0.7248, 0.7652], ["N", 0.4023, 0.0595, 0.8323], ["N", 0.9812, 0.0738, 0.5613], ["N", 0.071, 0.746, 0.9467], ["Al", 0.5112, 0.528, 0.5173], ["N", 0.0713, 0.7147, 0.862], ["N", 0.2592, 0.0767, 0.7462], ["N", 0.0825, 0.2627, 0.8745], ["Al", 0.7367, 0.0931, 0.801], ["Al", 0.5255, 0.1016, 0.5442], ["Al", 0.6496, 0.0869, 0.4687], ["N", 0.782, 0.2843, 0.4482], ["N", 0.0289, 0.2294, 0.9515], ["N", 0.4956, 0.4837, 0.4613], ["Al", 0.4536, 0.3257, 0.4797], ["Al", 0.8944, 0.884, 0.6419], ["N", 0.7358, 0.8113, 0.6435], ["N", 0.095, 0.1689, 0.4406], ["Al", 0.4333, 0.3178, 0.9377], ["N", 0.7748, 0.7548, 0.7379], ["Al", 0.7696, 0.4898, 0.9081], ["N", 0.7552, 0.0748, 0.9484], ["Al", 0.9103, 0.4235, 0.6124], ["N", 0.7795, 0.3114, 0.8999], ["N", 0.2847, 0.8032, 0.4701], ["Al", 0.5078, 0.7806, 0.5703], ["N", 0.1827, 0.4624, 0.9455], ["Al", 0.0481, 0.5771, 0.4895], ["N", 0.5224, 0.9074, 0.7131], ["Al", 0.7262, 0.3303, 0.5005], ["Al", 0.649, 0.4287, 0.6529], ["Al", 0.7105, 0.7165, 0.8583], ["N", 0.9306, 0.9281, 0.9783], ["N", 0.8267, 0.6386, 0.8233], ["N", 0.2851, 0.4107, 0.6041], ["N", 0.3813, 0.5846, 0.6791], ["N", 0.6456, 0.5827, 0.6834], ["N", 0.445, 0.1766, 0.5869], ["Al", 0.9745, 0.8219, 0.8952], ["N", 0.6432, 0.5708, 0.8798], ["Al", 0.8605, 0.639, 0.7704], ["N", 0.0211, 0.2981, 0.6032], ["Al", 0.9264, 0.3971, 0.6977], ["N", 0.6751, 0.7452, 0.5511], ["Al", 0.1521, 0.9042, 0.4924], ["Al", 0.7556, 0.6311, 0.5132], ["N", 0.1239, 0.1566, 0.6676], ["N", 0.1678, 0.5563, 0.5334], ["Al", 0.0648, 0.9274, 0.5713], ["Al", 0.4384, 0.7142, 0.814], ["Al", 0.2721, 0.5831, 0.5846], ["Al", 0.3458, 0.4506, 0.7877], ["Al", 0.5643, 0.5776, 0.9314], ["Al", 0.244, 0.3992, 0.539], ["N", 0.301, 0.3398, 0.6912], ["N", 0.4964, 0.4299, 0.7559], ["N", 0.6999, 0.0719, 0.8547], ["Al", 0.1274, 0.3244, 0.8234], ["N", 0.9625, 0.7502, 0.6763], ["Al", 0.5997, 0.059, 0.7229], ["Al", 0.2275, 0.006, 0.6507], ["Al", 0.2661, 0.1117, 0.5615], ["N", 0.0957, 0.4971, 0.8242], ["N", 0.9194, 0.5889, 0.6004], ["N", 0.6816, 0.4831, 0.5202], ["N", 0.5036, 0.9296, 0.5382], ["N", 0.9394, 0.8307, 0.5905], ["Al", 0.2322, 0.4932, 0.7018], ["N", 0.4907, 0.718, 0.9447], ["Al", 0.043, 0.1029, 0.8521], ["Al", 0.1047, 0.0609, 0.7733], ["Al", 0.5258, 0.628, 0.6442], ["N", 0.5237, 0.6965, 0.7673], ["Al", 0.0771, 0.5464, 0.7697], ["Al", 0.2615, 0.7045, 0.5185], ["N", 0.4995, 0.9973, 0.9141], ["Al", 0.039, 0.631, 0.6428], ["N", 0.3683, 0.077, 0.6711], ["N", 0.2948, 0.8868, 0.8953], ["N", 0.1896, 0.6756, 0.6207], ["Al", 0.2124, 0.1748, 0.4851], ["Al", 0.4608, 0.8272, 0.9043], ["N", 0.5122, 0.1808, 0.7529], ["Al", 0.5879, 0.065, 0.9527], ["N", 0.005, 0.9719, 0.7345], ["Al", 0.2181, 0.8432, 0.9427], ["Al", 0.8748, 0.8336, 0.4818], ["Al", 0.5097, 0.4784, 0.8617], ["N", 0.2961, 0.2903, 0.809], ["Al", 0.5183, 0.5806, 0.7281], ["Al", 0.8701, 0.0841, 0.522], ["N", 0.7638, 0.9822, 0.4979], ["Al", 0.4955, 0.1568, 0.6447], ["N", 0.7468, 0.2622, 0.7987], ["N", 0.1919, 0.018, 0.957], ["Al", 0.3657, 0.144, 0.7832], ["N", 0.0039, 0.9378, 0.4651], ["Al", 0.0747, 0.8134, 0.7153], ["Al", 0.7928, 0.7393, 0.5924], ["Al", 0.5455, 0.9881, 0.857], ["N", 0.5872, 0.2071, 0.5042], ["N", 0.3189, 0.2634, 0.4544], ["N", 0.8399, 0.3437, 0.9871], ["N", 0.9037, 0.0542, 0.6507], ["N", 0.123, 0.9765, 0.8217], ["Al", 0.0721, 0.5794, 0.929], ["O", 0.4633, 0.4545, 0.9134], ["N", 0.8056, 0.8215, 0.8899], ["Al", 0.9635, 0.5821, 0.8503], ["N", 0.6274, 0.1226, 0.4145], ["Al", 0.9871, 0.1035, 0.6977], ["Al", 0.4629, 0.3107, 0.7177], ["N", 0.1785, 0.0236, 0.5997], ["N", 0.2307, 0.5192, 0.754], ["Al", 0.0265, 0.0532, 0.9467]]}, "definitions": "The barrier for holes is the channel's valence edge less the insulator's, and that for electrons is the insulator's conduction edge less the channel's. By our own rule, the glass's valence edge passes over one filled level for every 20 anions, which in oxides usually puts it 0.2 to 0.7 eV under the highest, and with nitrogen can put it further. Its conduction edge passes over up to as many empty levels that are spread over fewer than ten atoms.", "run_times": ["r²SCAN and HSE06 on the channel's crystal in our DFT code (8 atoms): 26 s on 16 vCPUs (Intel Xeon).", "melt, quench and vibrations of the glass with PET-MAD, 6 runs (142 atoms): 3,089 to 3,964 s each on 4 vCPUs (AMD EPYC).", "r²SCAN relaxation of the glass in our DFT code, 6 runs (142 atoms): 77 to 174 s each on 16 vCPUs (AMD EPYC, Intel Xeon).", "levels of the glass in our DFT code, once with HSE06 and twice with dielectric-dependent PBE0, 6 runs (142 atoms): 147 to 551 s each on 16 vCPUs (AMD EPYC, Intel Xeon).", "melt and quench of the insulator on the channel with PET-MAD, 10 runs (265 atoms): 791 to 3,339 s each on 16 vCPUs (AMD EPYC, Intel Xeon).", "r²SCAN relaxation of the stack in our DFT code, 10 runs (265 atoms): 75 to 267 s each on 16 vCPUs (AMD EPYC, Intel Xeon)."]}